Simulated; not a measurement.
{"formula": "LaYMn2Si4", "space_group": "Pm", "property": "electric field gradients and quadrupole couplings", "method": {"name": "r²SCAN", "program": "dft", "known_error": "In our tests on 74 crystals, none a known magnet or with a U, 83 quadrupole couplings lay typically 10% from the measured ones, but small ones can be far off, and in four salts with nearly degenerate d orbitals Fe's Mössbauer splittings were mostly 1.6 to 3 times too large."}, "notes": ["The gradients are for atoms at rest. Vzz is the tensor's principal value of largest size. A coupling is the size of eQVzz/h, for the isotope's tabulated quadrupole moment Q (Stone, IAEA, INDC(NDS)-0833, 2021). A site's number counts its element's sites in the structure's order.", "The gradients are those of the magnetic state, whose order, uneven filling of the orbitals or slight distortion can give a site a gradient or an asymmetry that the structure's symmetry forbids. Where it makes a site's atoms differ, the largest is given. An NQR line leaves out the hyperfine field of that order, which would split it.", "The remaining notes are on the crystal's structure and ground state.", "r²SCAN can give a metal moments that are too large, or that the real one lacks, and can choose the wrong order."], "caution": "Some of these results are doubtful; see the notes after them.", "values": {"sites": {"La": {"Vzz_1e21_V_per_m2": 4.37, "asymmetry": 0.97, "isotope": "139La", "quadrupole_coupling_size_MHz": 21.8, "highest_NQR_line_MHz": 4.19}, "Y": {"Vzz_1e21_V_per_m2": 2.44, "asymmetry": 0.28}, "Mn1": {"Vzz_1e21_V_per_m2": -3.3, "asymmetry": 0.96, "Vzz_axis": "along a", "isotope": "55Mn", "quadrupole_coupling_size_MHz": 26.3, "highest_NQR_line_MHz": 7.01}, "Mn2": {"Vzz_1e21_V_per_m2": -4.81, "asymmetry": 0.28, "Vzz_axis": "along a", "isotope": "55Mn", "quadrupole_coupling_size_MHz": 38.4, "highest_NQR_line_MHz": 11.4}, "Si1": {"Vzz_1e21_V_per_m2": 2.16, "asymmetry": 0.97}, "Si2": {"Vzz_1e21_V_per_m2": 2.22, "asymmetry": 0.39}, "Si3": {"Vzz_1e21_V_per_m2": -1.96, "asymmetry": 0.95}, "Si4": {"Vzz_1e21_V_per_m2": -2.11, "asymmetry": 0.95}}}, "structure": {"cell": {"a": 4.568, "b": 3.883, "c": 8.445, "beta": 99.49}, "sites": [["La", "1a", 0, 0, 0], ["Y", "1b", 0.1234, 0.5, 0.391], ["Mn", "1a", 0.6688, 0, 0.5786], ["Mn", "1b", 0.4544, 0.5, 0.802], ["Si", "1a", 0.2026, 0, 0.6597], ["Si", "1a", 0.596, 0, 0.2875], ["Si", "1b", 0.5329, 0.5, 0.1133], ["Si", "1b", 0.9193, 0.5, 0.7163]], "relaxed_in": "r²SCAN", "starting_structure": "a calculated one from the Open Quantum Materials Database"}, "ground_state": {"method": "r²SCAN", "program": "dft", "energy_above_hull_meV_per_atom": 28, "magnetic_order": "antiferromagnetic"}, "notes_on_the_results": {"notes": ["By Löwdin's projections, Mn1's d orbitals hold 5.86 electrons, and dxy + dx²−y² − (dxz + dyz)/2 − dz² is −0.07, with z along the axis of Vzz; Mn2's d orbitals hold 5.79 electrons, and dxy + dx²−y² − (dxz + dyz)/2 − dz² is −0.12, with z along the axis of Vzz. These counts move charge from anions to cations, so they compare only between sites with like neighbours, and to about 0.03 electron. A positive imbalance makes Vzz more positive, but uneven p orbitals, which aren't counted, often outweigh it.", "At La, Y, Si1, Si2, Si3 and Si4, a coarser mesh of k-points may change the gradient by up to a quarter, or by 0.04 × 10²¹ V/m² where it is small.", "Where the asymmetry is near 1, Vzz's sign and axis say little."]}, "run_times": {"this_property": ["r²SCAN single point with electric field gradients, 2 runs (16 atoms, spin-polarised): 48 s (330 k-points) and 1.9 min (630 k-points) on 16 vCPUs.", "r²SCAN single point (16 atoms, 336 k-points, spin-polarised): 41 s on 16 vCPUs (AMD EPYC).", "Together these used 53 vCPU-minutes."]}}